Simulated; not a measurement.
{"formula": "Ta3W2Fe", "space_group": "P4/mmm", "property": "Bader charges", "method": {"name": "r²SCAN, with Bader's analysis of the density", "program": "our DFT code", "known_error": "In our tests on over 100 crystals, our DFT code's and VASP's mean charges of an element differed by 0.01 e in the median, and by about 0.3 e at most, in perchlorates, where our DFT code's match a calculation with all the electrons."}, "notes": ["A Bader charge is not an oxidation state: in a salt it's usually smaller, and in an alloy it also counts how the atoms share the space.", "Our own script averages the atoms' charges, and gives any maximum of the density on a bond between two like atoms of a non-metal or metalloid to those atoms.", "Electrons between the atoms, as in an electride, count as an atom's unless the density has a maximum there.", "The values leave out spin–orbit coupling.", "The remaining notes are on the crystal's structure and ground state.", "r²SCAN puts the magnetic metals Cr, Fe and Co too low in energy beside many of their compounds, so one that has been made can seem unstable, most of all where that element is among its competing phases.", "r²SCAN can give a metal moments that are too large, or that the real one lacks, and can choose the wrong order."], "values": {"mean_charges_e": {"Ta": 0.74, "W": -0.73, "Fe": -0.75}, "mean_basin_volumes_Å3": {"Ta": 14.8, "W": 18.7, "Fe": 14.7}}, "structure": {"cell": {"a": 3.191, "c": 9.474}, "sites": [["Ta", "1a", 0, 0, 0], ["Ta", "2g", 0, 0, 0.3417], ["W", "2h", 0.5, 0.5, 0.1722], ["Fe", "1d", 0.5, 0.5, 0.5]], "relaxed_in": "r²SCAN", "starting_structure": "a calculated one from the Alexandria database"}, "ground_state": {"method": "r²SCAN", "program": "our DFT code", "energy_above_hull_meV_per_atom": 39, "magnetic_order": "antiferromagnetic"}, "run_times": {"this_property": ["Our DFT code, r²SCAN single point with Bader charges (12 atoms, 484 k-points, spin-polarised): 49 s on 16 vCPUs (Intel Xeon)."]}}